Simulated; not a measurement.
{"formula": "Zr6CrTe2", "space_group": "P-62m", "property": "magnetic ground state among collinear orders", "method": {"name": "r²SCAN", "program": "dft", "known_error": "On metals of V to Ni other than oxides and halides in our tests, it told rightly whether a magnet has a net moment or is an antiferromagnet in 82 of 96, made strong magnets' net moments 14% too large on average, and gave moments to 13 of 22 that have no magnetic order. Its competing phases and elements may have used any of our builds. Put on one zero, their energies agreed within 0.13 meV per atom in nine of ten, but about one magnetic run in fifty ended in another state."}, "notes": ["The moments are spins alone, and a site's is that within a sphere whose radius is about 0.4 of its atom's shortest bond.", "A label such as Zr1 counts that element's sites, in the structure's order.", "The values with spin–orbit coupling rest on a further run, with no atom moved and the spins started along c. All the others leave it out.", "Plain r²SCAN's moments in the antiferromagnetic metals that we tested were about right where the measured ones are large, but 1 to 2 μB too high where those are about 2 μB or less. Plain r²SCAN also gives moments, small or large, to many metals that have no magnetic order.", "r²SCAN puts the magnetic metals Cr, Fe and Co too low in energy beside many of their compounds, so this crystal's energy above the hull may be too high."], "caution": "Some of these results are doubtful; see the notes after them.", "values": {"magnetic_order": "antiferromagnetic", "kind_of_order_is_decided_in_this_method": true, "net_moment_μB_per_formula_unit": 0.0, "site_moments_μB": {"Zr1": [0.03, -0.03], "Zr2": [0.03, -0.03], "Cr": [2.65, -2.65]}, "with_spin_orbit": {"sizes_of_spin_moments_μB": {"Cr": 2.62}}, "without_it_on_the_same_k_points": {"sizes_of_spin_moments_μB": {"Cr": 2.62}}, "list_of_orders": [{"order": "the ground state's order (spins opposed in none of the Cr–Cr pairs at 3.74 Å and 2/3 at 7.78 Å)", "energy_meV_per_magnetic_atom": -19.6}, {"order": "spins opposed in none of the Cr–Cr pairs at 3.74 Å and 1/3 at 7.78 Å", "energy_meV_per_magnetic_atom": -14.8}, {"order": "parallel spins", "energy_meV_per_magnetic_atom": 0}, {"order": "spins opposed in half of the Cr–Cr pairs at 3.74 Å and none at 7.78 Å", "energy_meV_per_magnetic_atom": 104}, {"order": "spins opposed in all of the Cr–Cr pairs at 3.74 Å and none at 7.78 Å", "energy_meV_per_magnetic_atom": 134}]}, "structure": {"cell": {"a": 7.768, "c": 3.755}, "sites": [["Zr", "3f", 0.4065, 0, 0], ["Zr", "3g", 0.7561, 0, 0.5], ["Cr", "1a", 0, 0, 0], ["Te", "2d", "1/3", "2/3", 0.5]], "relaxed_in": "r²SCAN", "starting_structure": "a calculated one from the Alexandria database"}, "ground_state": {"method": "r²SCAN", "program": "dft", "energy_above_hull_meV_per_atom": 25}, "notes_on_the_results": {"notes": ["By their coarse meshes of k-points, the list's energies can be several meV off.", "Spins are parallel out to 7.51 Å, and opposed in 2/3 of the Cr–Cr pairs at 7.77 Å and in 2/3 at 8.63 Å. The spins form alternating (100) layers, 6.7 Å apart.", "This is the lowest state found from eight collinear starts. The list's distances and energies, per Cr, are from rougher runs with fewer k-points, on the structure relaxed from parallel spins. With the two compared states relaxed and with the full k-points, this state lies 6.9 meV per Cr below parallel spins. The list leaves out further states, from +106 up."]}}